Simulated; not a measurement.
{"formula": "GaTeSe2", "space_group": "P1", "property": "orbital make-up of the electronic states", "method": {"name": "r²SCAN+rVV10, with Löwdin's projections of the states", "program": "our DFT code", "known_error": "In our tests on 61 crystals, our DFT code and VASP agreed within 0.05 eV on a centre and 1 point on a share nine times in ten, but another choice of orbitals often changes a share by 10 to 60% of itself, and typically moves a centre by 0.1 eV, or by 0.3 for an early metal's d and 0.7 for a metal's p."}, "notes": ["Our DFT code projects the states on free atoms' orbitals, made orthogonal by Löwdin's method, and our own script averages over energy, so counts and shares are approximate.", "A shell's centre is the mean energy of the middle 80% of its filled states, over all its element's atoms, and its marks are the means around their 10% and 90% points. Its count includes its share of the bonds, so a formally empty shell has one too.", "Energies are from the valence-band top, and states are counted down to −17 eV. A shell may have gaps between its marks, so its centre is a mean and needn't be a level. Weight in a distant band can pull a mark far out, and the centre too.", "The shares of the highest filled and the lowest empty state are means over any states that are degenerate with them. Those within 0.3 eV can differ, since a flatter band nearby can outweigh that state.", "The rest of the states lies in shells that aren't named, such as most elements' outer s, or in no orbital, as between the atoms.", "These states are calculated without spin–orbit coupling, which would split Se 4p and Te 5p.", "The remaining notes are on the crystal's structure and ground state.", "Without spin–orbit coupling, a narrow gap in r²SCAN+rVV10 of a compound of Sb, Te, Hg or Tl can be too wide as well as too narrow."], "caution": "The crystal's structure or ground state is in some doubt; see the notes after the results.", "values": {"filled_shells": {"Ga 4s": {"electrons_per_atom": 1.1, "centre_eV": -7.92, "lower_mark_eV": -14.3, "upper_mark_eV": -4.5}, "Ga 4p": {"electrons_per_atom": 1.7, "centre_eV": null, "lower_mark_eV": null, "upper_mark_eV": -2.3}, "Te 5s": {"electrons_per_atom": 1.9, "centre_eV": -11.24, "lower_mark_eV": -14.3, "upper_mark_eV": -5.5}, "Te 5p": {"electrons_per_atom": 3.8, "centre_eV": -3.31, "lower_mark_eV": -7.0, "upper_mark_eV": -0.9}, "Se 4p": {"electrons_per_atom": 4.4, "centre_eV": -3.41, "lower_mark_eV": -6.5, "upper_mark_eV": -1.5}}, "shares_within_0.3_eV_of_the_valence_band_top_percent": {"Te 5p": 78, "Se 4p": 12, "Ga 4p": 4, "Ga 4s": 2, "the rest": 4}, "shares_within_0.3_eV_of_the_conduction_band_bottom_percent": {"Te 5p": 57, "Se 4p": 24, "Ga 4p": 6, "Ga 4s": 3, "Te 5s": 1, "the rest": 8}, "shares_of_the_highest_filled_state_percent": {"Te 5p": 80, "Se 4p": 11, "Ga 4p": 4, "Ga 4s": 2, "the rest": 4}, "shares_of_the_lowest_empty_state_percent": {"Te 5p": 59, "Se 4p": 23, "Ga 4p": 6, "Ga 4s": 2, "Te 5s": 1, "the rest": 9}}, "structure": {"cell": {"a": 3.875, "b": 6.828, "c": 9.402, "alpha": 104.72, "beta": 98.47, "gamma": 87.85}, "sites": [["Ga", "1a", 0, 0, 0], ["Ga", "1a", 0.3624, 0.5276, 0.7154], ["Te", "1a", 0.5594, 0.1514, 0.6546], ["Te", "1a", 0.6059, 0.2848, 0.3668], ["Se", "1a", 0.1265, 0.985, 0.2557], ["Se", "1a", 0.1789, 0.5933, 0.4781], ["Se", "1a", 0.4707, 0.185, 0.9484], ["Se", "1a", 0.9211, 0.6428, 0.8794]], "relaxed_in": "r²SCAN+rVV10", "starting_structure": "a calculated one from the Alexandria database"}, "ground_state": {"method": "r²SCAN+rVV10", "program": "our DFT code", "energy_above_hull_meV_per_atom": 98, "magnetic_order": "none"}, "notes_on_the_results": {"notes": ["Part of Ga 4p lies far down, among the s bands, which pull its lower mark down to −14.1 eV, and can pull its centre too, which comes out at −6.50 eV, so neither is given as a value.", "The remaining notes are on the crystal's structure and ground state.", "The crystal's relaxation moved far from the starting structure."]}, "run_times": {"this_property": ["Our DFT code, r²SCAN+rVV10 single point with density of states (8 atoms, 160 k-points, 810-point k-mesh for the density of states): 2.2 min on 16 vCPUs (Intel Xeon)."]}}